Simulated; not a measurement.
{"formula": "Mn2NiRh9", "space_group": "P4/mmm", "property": "Bader charges", "method": {"name": "r²SCAN, with Bader's analysis of the density", "program": "our DFT code", "known_error": "In our tests on over 100 crystals, our DFT code's and VASP's mean charges of an element differed by 0.01 e in the median, and by about 0.3 e at most, in perchlorates, where our DFT code's match a calculation with all the electrons."}, "notes": ["Sites are numbered by element in the order of the structure's list, and are given only where an element's atoms differ by 0.05 e or more.", "A Bader charge is not an oxidation state: in a salt it's usually smaller, and in an alloy it also counts how the atoms share the space.", "Our own script averages the atoms' charges, and gives any maximum of the density on a bond between two like atoms of a non-metal or metalloid to those atoms.", "Electrons between the atoms, as in an electride, count as an atom's unless the density has a maximum there.", "The remaining notes are on the crystal's structure and ground state.", "r²SCAN can give a metal moments that are too large, or that the real one lacks, and can choose the wrong order."], "caution": "The crystal's structure or ground state is in some doubt; see the notes after the results.", "structure": {"cell": {"a": 3.775, "c": 11.382}, "sites": [["Mn", "2g", 0, 0, 0.3315], ["Ni", "1a", 0, 0, 0], ["Rh", "1c", 0.5, 0.5, 0], ["Rh", "2e", 0, 0.5, 0.5], ["Rh", "2h", 0.5, 0.5, 0.3321], ["Rh", "4i", 0, 0.5, 0.1625]], "relaxed_in": "r²SCAN", "starting_structure": "a calculated one from the Alexandria database"}, "values": {"mean_charges_e": {"Mn": 0.92, "Ni": 0.29, "Rh": -0.24}, "charges_of_unlike_sites_e": {"Rh1": -0.1, "Rh2": -0.3, "Rh3": -0.31, "Rh4": -0.2}, "mean_basin_volumes_Å3": {"Mn": 9.8, "Ni": 10.3, "Rh": 14.7}}, "ground_state": {"method": "r²SCAN", "program": "our DFT code", "energy_above_hull_meV_per_atom": 30, "magnetic_order": "ferrimagnetic"}, "notes_on_the_results": {"notes": ["The remaining notes are on the crystal's structure and ground state.", "In its magnetic order, a distortion shifts atoms by up to 0.04 Å, which is averaged out in the structure that is given."]}, "run_times": {"this_property": ["Our DFT code, r²SCAN single point with Bader charges (12 atoms, 588 k-points, spin-polarised): 78 s on 16 vCPUs (AMD EPYC)."]}}